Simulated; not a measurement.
{"material": "amorphous SiO₂/largely crystalline HfO₂ with an oxide layer of 50% W and 50% Zr, at 10.9×10¹⁴ cations/cm²", "family": "thinner and thicker dipole layers between amorphous silica and largely crystalline hafnia", "design": {"dopant": "Zr", "codopant": "W", "share": 50, "cations": 12}, "added_cations_1e14_per_cm2": {"W": 5.44, "Zr": 5.44}, "method": "Learned potentials made this structure. NEP89 quenched the two films, and PET-MAD relaxed them, and then, with every mass set to 25 u, melted the middle of the stack at 5000 K, held it at 3200 K for 4.5 ps, cooled it to 1400 K in 9 ps and then to 100 K, and relaxed it. r²SCAN at 500 eV (PAW, Γ point, dipole correction) then relaxed it for up to 12 steps, towards 0.12 eV/Å. Atoms tagged 0 stayed where the potentials put them, and those tagged 2 moved as one body. The undoped stacks' and crystalline oxides' values were calculated beforehand in the DFT code, with the same PAW files. A threshold shift is the vacuum step of a blank, which is the same stack with a layer of HfO₂, less this stack's. The blank's layer has as many cations as this one. What HSE06 adds to the blank is taken from a blank with eight. No cell was tested for whether bonds still join the silica to the hafnia.", "check_against_measurements": "At this dose the method failed its check. With La, Al and Y, mean shifts from the blank were 0.37 V off, where predicting no shift gives 0.29, though the three came out in the measured order. From the stack with no layer, which wasn't the check's zero, they were 0.20 V off. The measured values were interpolated or scaled from other doses, and the other elements and quantities are unchecked at this one. No measured shift was compared for W. No measured shift was compared for Zr.", "limits": "There is no silicon channel, gate metal or fixed charge, and the layer was put at the interface by hand. The potentials have no explicit long-range electrostatics. PET-MAD's energies favour large dipoles more than r²SCAN's do, so it probably exaggerates differences between layers. The slab's free faces can set its gap. The melt's height is fixed by an assumed volume for each oxide, which the added thickness mostly repeats.", "note": "This is one small glass. Its step scatters from glass to glass by 0.6 to 1.2 V, depending on the layer, so only the mean of many is a prediction. A state's shares are as the DFT code divides it among the atoms, and another division would give other shares.", "zero_of_the_shifts": "The blank only adds HfO₂ to HfO₂, which should shift nothing, yet its vacuum step lies 0.41 ± 0.05 V from that of the stack with no layer, for an unknown cause. So the zero of these shifts is unsure by about that much, and those from the blank were mostly more negative than the measured ones. This layer's mean shift is negative from the blank and positive from the stack with no layer, so the calculation doesn't show which way it moves a threshold.", "threshold_shift_of_all_cells_V": {"mean": -0.16, "standard_error": 0.068, "cells": 128, "mean_from_the_stack_with_no_layer": 0.25}, "r2SCAN": {"vacuum_step_hafnia_less_silica_eV": -0.951, "slab_gap_eV": 2.45, "highest_filled_state_shares": {"O": 0.93, "Si": 0.0, "Hf": 0.07, "W": 0.0, "Zr": 0.0}, "lowest_empty_state_shares": {"O": 0.41, "Si": 0.0, "Hf": 0.01, "W": 0.56, "Zr": 0.02}, "threshold_shift_V": -0.118, "largest_force_left_eV_per_angstrom": 0.06, "dopants": {"W": {"effective_coordination_number": 4.58, "oxygen_bond_angstrom": 1.834, "share_of_its_oxygens_on_Si": 0.04, "share_of_its_oxygens_on_Hf": 0.42}, "Zr": {"effective_coordination_number": 5.19, "oxygen_bond_angstrom": 2.064, "share_of_its_oxygens_on_Si": 0.24, "share_of_its_oxygens_on_Hf": 0.38}}, "Si_O_Si_bridges": 44, "oxygens_on_one_Si": 8, "O_O_bonds": 0}, "HSE06_on_that_structure": {"vacuum_step_hafnia_less_silica_eV": -1.047, "slab_gap_eV": 3.457}, "structure_from_the_learned_potentials": {"cell_angstrom": [10.5, 10.5, 32.0], "elements": "O O Si O Si O Si O O O O Si O Si O O Si O O O O O O Si O O O O Si O O O Si Si Si O O Si O O Si O Si O O Si Si O O Si O Si Si O Si Si O O O O O O O O O O O Si O O Si Si O O Hf Hf O O O Hf Hf O O O O Hf Hf O Hf O Hf Hf O O O O O O O Hf Hf O O O O O O O O O Hf Hf O O O Hf Hf O O Hf O Hf O O O O Hf O Hf Hf O Hf Hf O O O O O Hf O Hf O O O O W O O W Zr O O O W O O Zr O O O W O O O Zr O O O O O O O O O O Zr Zr W O O O O Zr O W O", "tags": "000011001110110101010000001100001000010110110011101011110100011001001010111221221112122122212111212211112111122112121222212221112221122212121221111111111111111111111111111111111111111111", "positions_angstrom": [[2.664, 7.051, 7.602], [5.564, 3.476, 8.074], [6.219, 0.589, 7.104], [2.446, 10.055, 9.014], [2.461, 1.364, 12.892], [7.59, 10.274, 10.773], [6.163, 3.412, 6.573], [1.375, 8.033, 5.57], [3.912, 9.169, 13.721], [6.754, 6.922, 10.245], [9.385, 6.672, 10.028], [8.824, 4.387, 7.391], [5.069, 6.35, 12.212], [5.786, 3.13, 11.425], [7.292, 1.156, 8.216], [1.994, 2.887, 12.456], [5.41, 6.345, 6.08], [4.086, 7.098, 9.928], [6.736, 7.254, 5.77], [0.193, 9.834, 10.375], [0.376, 8.959, 7.821], [8.032, 5.595, 8.071], [9.531, 3.603, 8.632], [0.558, 3.048, 8.654], [3.46, 4.846, 8.652], [6.916, 9.828, 6.369], [5.246, 3.315, 12.94], [6.1, 0.017, 13.054], [0.179, 8.973, 6.223], [4.008, 6.889, 5.386], [3.392, 2.081, 8.674], [5.607, 4.732, 5.756], [0.913, 3.684, 11.514], [7.649, 8.38, 6.561], [3.836, 6.4, 8.529], [9.908, 4.815, 6.251], [5.872, 1.86, 6.107], [7.574, 0.108, 12.413], [5.21, 6.528, 7.678], [1.345, 7.61, 9.854], [8.538, 2.799, 11.678], [7.77, 8.082, 8.172], [5.324, 7.324, 10.932], [1.031, 5.273, 11.162], [9.162, 8.438, 5.924], [3.307, 0.58, 8.052], [7.989, 6.812, 9.169], [8.662, 9.595, 13.029], [9.915, 3.499, 12.116], [0.934, 4.253, 6.145], [1.216, 0.357, 12.993], [4.21, 3.451, 8.938], [7.405, 1.116, 9.846], [3.685, 0.661, 12.061], [1.12, 9.123, 9.238], [4.683, 9.928, 12.531], [0.987, 2.714, 5.524], [4.619, 3.734, 10.493], [1.383, 4.032, 7.675], [1.86, 5.415, 5.512], [4.829, 0.07, 7.8], [1.118, 2.895, 10.126], [8.695, 2.005, 10.269], [2.594, 0.757, 6.596], [7.766, 3.491, 6.592], [7.288, 3.84, 11.5], [0.278, 0.039, 5.716], [2.464, 6.873, 5.982], [5.117, 8.871, 11.372], [0.528, 1.597, 7.905], [0.346, 6.724, 10.798], [1.073, 1.298, 6.375], [0.65, 3.389, 22.936], [5.963, 3.437, 23.083], [4.156, 3.755, 20.429], [2.441, 8.717, 26.194], [0.97, 8.72, 24.8], [0.864, 5.425, 16.745], [8.941, 8.728, 24.593], [2.442, 1.715, 26.193], [6.6, 5.328, 22.663], [5.154, 7.177, 22.982], [5.438, 4.193, 18.771], [1.295, 10.469, 26.614], [5.498, 2.05, 20.957], [2.442, 5.213, 26.191], [10.358, 3.467, 25.078], [7.776, 10.192, 22.041], [7.695, 5.219, 26.178], [3.74, 6.966, 26.563], [5.104, 6.968, 25.088], [8.931, 3.508, 20.175], [3.738, 10.466, 26.569], [3.088, 4.561, 21.852], [5.802, 0.062, 19.203], [2.454, 7.688, 17.158], [8.941, 1.718, 24.596], [0.127, 3.461, 19.023], [0.973, 5.216, 24.795], [5.102, 10.468, 25.09], [1.412, 5.327, 22.55], [2.758, 10.372, 22.156], [2.798, 2.082, 20.978], [2.696, 6.852, 19.507], [3.687, 8.722, 24.608], [0.438, 1.347, 20.766], [2.226, 7.141, 22.383], [0.31, 5.482, 20.788], [10.475, 0.217, 22.881], [6.217, 8.719, 24.794], [5.106, 3.467, 25.087], [6.71, 1.625, 22.532], [8.461, 1.955, 21.533], [6.219, 1.716, 24.801], [0.231, 7.263, 18.29], [10.36, 6.968, 25.076], [4.216, 0.42, 20.59], [8.992, 6.971, 26.546], [6.549, 10.466, 26.612], [7.694, 8.719, 26.179], [8.945, 5.22, 24.593], [6.531, 5.892, 19.218], [1.294, 3.468, 26.614], [8.99, 10.47, 26.556], [3.691, 1.714, 24.607], [10.298, 6.666, 22.97], [6.307, 9.599, 17.508], [3.01, 9.691, 19.311], [7.696, 1.717, 26.183], [10.356, 10.47, 25.081], [3.739, 3.463, 26.563], [3.444, 8.516, 22.573], [6.519, 8.535, 22.039], [6.219, 5.219, 24.793], [6.55, 3.471, 26.609], [1.297, 6.965, 26.609], [8.252, 9.135, 17.719], [8.99, 3.469, 26.549], [9.132, 6.702, 21.349], [3.691, 5.214, 24.607], [1.488, 1.574, 22.508], [0.973, 1.719, 24.798], [6.551, 6.97, 26.607], [7.691, 7.073, 22.825], [4.711, 8.823, 20.993], [9.732, 10.31, 17.573], [4.355, 9.133, 16.919], [6.405, 0.852, 16.799], [3.297, 2.916, 15.629], [5.087, 5.183, 13.738], [7.253, 7.534, 20.44], [0.209, 7.529, 12.197], [5.28, 7.51, 18.596], [3.539, 8.132, 18.619], [6.75, 8.372, 15.594], [7.062, 5.653, 14.284], [10.482, 9.475, 12.284], [5.428, 10.496, 22.856], [8.482, 5.43, 19.447], [4.693, 6.545, 15.195], [7.487, 6.773, 15.627], [0.851, 0.545, 18.179], [7.044, 5.99, 17.125], [8.125, 1.624, 12.727], [5.904, 2.108, 18.266], [9.119, 0.254, 19.438], [9.301, 6.905, 15.647], [7.67, 2.726, 18.968], [6.082, 1.738, 10.603], [2.078, 2.745, 16.88], [0.088, 9.109, 16.442], [8.276, 4.732, 21.804], [4.879, 2.904, 16.371], [1.608, 7.482, 14.949], [3.89, 1.807, 18.904], [1.04, 5.365, 18.885], [3.57, 8.1, 15.333], [0.556, 7.196, 16.455], [5.59, 5.284, 20.958], [3.055, 1.544, 14.437], [9.754, 8.788, 21.069], [2.608, 4.148, 19.143], [1.737, 2.122, 19.042], [9.178, 1.049, 16.564], [9.457, 0.055, 21.217], [3.248, 4.407, 14.666]]}, "structure_after_r2SCAN": {"cell_angstrom": [10.5, 10.5, 32.0], "elements": "O O Si O Si O Si O O O O Si O Si O O Si O O O O O O Si O O O O Si O O O Si Si Si O O Si O O Si O Si O O Si Si O O Si O Si Si O Si Si O O O O O O O O O O O Si O O Si Si O O Hf Hf O O O Hf Hf O O O O Hf Hf O Hf O Hf Hf O O O O O O O Hf Hf O O O O O O O O O Hf Hf O O O Hf Hf O O Hf O Hf O O O O Hf O Hf Hf O Hf Hf O O O O O Hf O Hf O O O O W O O W Zr O O O W O O Zr O O O W O O O Zr O O O O O O O O O O Zr Zr W O O O O Zr O W O", "tags": "000011001110110101010000001100001000010110110011101011110100011001001010111221221112122122212111212211112111122112121222212221112221122212121221111111111111111111111111111111111111111111", "positions_angstrom": [[2.664, 7.051, 7.602], [5.564, 3.476, 8.074], [6.219, 0.589, 7.104], [2.446, 10.055, 9.014], [2.532, 1.431, 12.886], [7.618, 10.299, 10.778], [6.163, 3.412, 6.573], [1.375, 8.033, 5.57], [3.946, 9.233, 13.664], [6.76, 6.946, 10.234], [9.39, 6.687, 10.024], [8.824, 4.387, 7.391], [5.124, 6.435, 12.223], [5.825, 3.176, 11.41], [7.292, 1.156, 8.216], [2.044, 2.946, 12.446], [5.41, 6.345, 6.08], [4.09, 7.099, 9.928], [6.736, 7.254, 5.77], [0.198, 9.855, 10.381], [0.376, 8.959, 7.821], [8.032, 5.595, 8.071], [9.531, 3.603, 8.632], [0.558, 3.048, 8.654], [3.46, 4.846, 8.652], [6.916, 9.828, 6.369], [5.324, 3.4, 12.933], [6.141, 0.034, 13.041], [0.179, 8.973, 6.223], [4.008, 6.889, 5.386], [3.392, 2.081, 8.674], [5.607, 4.732, 5.756], [0.945, 3.718, 11.508], [7.649, 8.38, 6.561], [3.836, 6.4, 8.529], [9.908, 4.815, 6.251], [5.872, 1.86, 6.107], [7.615, 0.149, 12.413], [5.21, 6.528, 7.678], [1.348, 7.63, 9.846], [8.569, 2.83, 11.653], [7.77, 8.082, 8.172], [5.336, 7.375, 10.913], [1.039, 5.307, 11.157], [9.162, 8.438, 5.924], [3.307, 0.58, 8.052], [7.995, 6.816, 9.168], [8.715, 9.658, 13.041], [9.949, 3.512, 12.103], [0.934, 4.253, 6.145], [1.29, 0.417, 12.964], [4.21, 3.451, 8.938], [7.429, 1.132, 9.843], [3.75, 0.748, 12.027], [1.114, 9.138, 9.24], [4.721, 9.988, 12.482], [0.987, 2.714, 5.524], [4.63, 3.74, 10.487], [1.383, 4.032, 7.675], [1.86, 5.415, 5.512], [4.829, 0.07, 7.8], [1.133, 2.92, 10.122], [8.73, 2.008, 10.26], [2.594, 0.757, 6.596], [7.766, 3.491, 6.592], [7.333, 3.881, 11.439], [0.278, 0.039, 5.716], [2.464, 6.873, 5.982], [5.127, 8.937, 11.305], [0.528, 1.597, 7.905], [0.348, 6.754, 10.797], [1.073, 1.298, 6.375], [0.86, 3.482, 22.913], [6.124, 3.536, 23.052], [4.38, 3.85, 20.456], [2.614, 8.825, 26.176], [1.144, 8.828, 24.783], [1.137, 5.507, 16.748], [9.115, 8.836, 24.576], [2.616, 1.823, 26.176], [6.818, 5.421, 22.662], [5.348, 7.288, 22.967], [5.632, 4.28, 18.773], [1.469, 10.576, 26.597], [5.747, 2.144, 20.919], [2.615, 5.321, 26.174], [10.532, 3.574, 25.061], [7.969, 10.303, 21.993], [7.869, 5.326, 26.16], [3.913, 7.074, 26.546], [5.278, 7.075, 25.071], [9.128, 3.602, 20.144], [3.912, 10.574, 26.551], [3.283, 4.685, 21.83], [6.012, 0.152, 19.191], [2.625, 7.83, 17.152], [9.115, 1.825, 24.578], [0.345, 3.558, 19.026], [1.147, 5.324, 24.778], [5.276, 10.575, 25.073], [1.609, 5.423, 22.548], [2.965, 10.456, 22.176], [3.048, 2.176, 21.015], [2.924, 6.931, 19.464], [3.861, 8.829, 24.59], [0.696, 1.42, 20.762], [2.401, 7.248, 22.334], [0.519, 5.591, 20.766], [10.673, 0.327, 22.87], [6.391, 8.826, 24.777], [5.279, 3.574, 25.07], [6.924, 1.724, 22.524], [8.686, 2.048, 21.512], [6.393, 1.823, 24.784], [0.414, 7.327, 18.281], [10.534, 7.076, 25.059], [4.446, 0.512, 20.612], [9.166, 7.078, 26.529], [6.722, 10.573, 26.595], [7.868, 8.827, 26.162], [9.119, 5.327, 24.576], [6.72, 5.996, 19.211], [1.468, 3.575, 26.597], [9.164, 10.578, 26.539], [3.865, 1.822, 24.59], [10.49, 6.764, 22.951], [6.521, 9.688, 17.501], [3.216, 9.783, 19.327], [7.87, 1.824, 26.166], [10.53, 10.578, 25.063], [3.913, 3.571, 26.546], [3.639, 8.589, 22.556], [6.731, 8.634, 22.007], [6.393, 5.326, 24.776], [6.724, 3.579, 26.592], [1.471, 7.073, 26.592], [8.471, 9.267, 17.71], [9.163, 3.577, 26.532], [9.345, 6.802, 21.335], [3.865, 5.321, 24.59], [1.721, 1.658, 22.526], [1.147, 1.826, 24.781], [6.724, 7.077, 26.59], [7.892, 7.175, 22.797], [4.918, 8.924, 20.988], [9.97, 10.407, 17.53], [4.554, 9.229, 16.9], [6.629, 0.94, 16.799], [3.437, 2.965, 15.63], [5.207, 5.274, 13.754], [7.466, 7.638, 20.416], [0.217, 7.572, 12.188], [5.492, 7.625, 18.577], [3.746, 8.242, 18.604], [6.966, 8.403, 15.614], [7.19, 5.717, 14.263], [10.535, 9.522, 12.302], [5.636, 10.624, 22.825], [8.65, 5.502, 19.429], [4.824, 6.637, 15.193], [7.682, 6.802, 15.619], [1.08, 0.614, 18.155], [7.229, 6.029, 17.115], [8.136, 1.675, 12.713], [6.102, 2.194, 18.264], [9.358, 0.367, 19.417], [9.501, 6.919, 15.634], [7.882, 2.802, 18.935], [6.119, 1.775, 10.599], [2.235, 2.82, 16.897], [0.287, 9.181, 16.393], [8.481, 4.822, 21.791], [5.026, 2.914, 16.352], [1.779, 7.542, 14.94], [4.086, 1.872, 18.906], [1.29, 5.44, 18.889], [3.715, 8.204, 15.324], [0.741, 7.258, 16.458], [5.813, 5.39, 20.955], [3.133, 1.606, 14.422], [9.956, 8.903, 21.067], [2.831, 4.207, 19.154], [1.953, 2.194, 19.066], [9.433, 1.142, 16.509], [9.673, 0.171, 21.194], [3.392, 4.476, 14.7]]}, "run_times": ["melt and quench of 2 cells with the learned potential PET-MAD, 64 runs (186 atoms): 4,592 to 6,851 s each on 4 vCPUs (AMD EPYC).", "r²SCAN relaxation, 128 runs (186 atoms): 148 to 1,033 s each on 16 vCPUs (AMD EPYC, Intel Xeon).", "HSE06 single point, 4 runs (186 atoms): 611 to 1,264 s each on 16 vCPUs (AMD EPYC, Intel Xeon)."]}